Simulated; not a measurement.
{"formula": "NbSe2", "space_group": "P-6m2", "property": "surface energy and work function", "of": {"face": "(0 0 0 1)", "terminations": ["Se, with Nb at 1.67 Å, Se at 3.34 Å, Se at 6.46 Å, Nb at 8.13 Å, Se at 9.79 Å and Se at 12.86 Å beneath it as cut", "Se, with Nb at 1.67 Å, Se at 3.33 Å, Se at 6.41 Å, Nb at 8.07 Å, Se at 9.74 Å and Se at 12.81 Å beneath it as cut"]}, "method": {"name": "r²SCAN+rVV10 on a slab", "program": "dft", "known_error": "In our r²SCAN tests on four faces of Fe and Ni, work functions were 0.25 to 1.0 eV too low, and Fe's mean surface energy matched measurement; other magnets' are untested."}, "notes": ["The slab was started in the crystal's magnetic order, and no other was tried at the face.", "The surface stress is rough: in our test on one face of a metal, it went from 0.8 to 1.9 N/m with the mesh and the thickness.", "Layers, chains or molecules can stay where the learned potential left them, with forces under the limit, so the outer atoms' moves are unsure.", "The moments are sizes, for each element's outermost atoms, however deep those lie. Each is within a sphere whose radius is about 0.4 of its atom's shortest bond, so a change in that bond at the face changes the value by that alone.", "The cut breaks no bond between nearest neighbours.", "The slab's two sides differ, so its energy and stress are their means, and any pair of numbers is in the order of the terminations.", "The slab is bare and stoichiometric. A learned potential (PET-OMat) chose its cut and starting positions, from which r²SCAN+rVV10 relaxed it, with its middle held. A reconstruction may have been missed, and no other thickness was tried.", "The remaining notes are on the crystal's structure and ground state.", "r²SCAN+rVV10 can give a metal moments that are too large, or that the real one lacks, and can choose the wrong order."], "caution": "The crystal's structure or ground state is in some doubt; see the notes after the results.", "structure": {"cell": {"a": 3.474, "c": 25.723}, "sites": [["Nb", "1a", 0, 0, 0], ["Nb", "1d", "1/3", "2/3", 0.5], ["Nb", "2g", 0, 0, 0.2488], ["Se", "2g", 0, 0, 0.4351], ["Se", "2h", "1/3", "2/3", 0.0648], ["Se", "2i", "2/3", "1/3", 0.1842], ["Se", "2i", "2/3", "1/3", 0.3138]], "relaxed_in": "r²SCAN+rVV10", "starting_structure": "a measured one from the Crystallography Open Database", "slab": {"atoms": 12, "thickness_A": 25.7, "surface_cell": {"a": 3.47, "b": 3.47, "gamma": 120.0}}}, "values": {"mean_surface_energy_J_per_m2": 0.19, "cleavage_energy_meV_per_A2": 23.7, "work_function_eV": [5.63, 5.64], "mean_tensile_surface_stress_averaged_over_directions_N_per_m": 0.0, "outer_atoms_move_out_from_slab_middle_A": [{"Se": 0.0}, {"Se": 0.01}], "moment_within_spheres_of_topmost_atoms_μB": [{"Nb": 0.55}, {"Nb": 0.54}], "their_moment_within_spheres_in_the_crystal_μB": [{"Nb": 0.55}, {"Nb": 0.53}]}, "measured": ["Measured on NbSe2 (P63/mmc): work function 5.9 eV."], "ground_state": {"method": "r²SCAN+rVV10", "program": "dft", "energy_above_hull_meV_per_atom": 0, "magnetic_order": "ferromagnetic", "kind_of_order_is_decided_in_this_method": false}, "notes_on_the_results": {"notes": ["Another cut of this face gives 0.19 J/m², as the mean of its two sides.", "The remaining notes are on the crystal's structure and ground state.", "The magnetic order is undecided, since the lowest states are too close to rank with confidence."]}, "run_times": {"this_property": ["The learned potential PET-OMat, first guess at the structure, which DFT may not use (12 atoms): 13 s on 4 vCPUs (AMD EPYC).", "The learned potential PET-OMat, screening and relaxations of candidate slabs (at most 96 atoms, 12 faces): 3.1 min on 16 vCPUs (AMD EPYC).", "r²SCAN+rVV10 relaxation in a fixed cell, 2 runs (12 atoms, 121 k-points, spin-polarised, cell with vacuum): 21 s (3 steps) and 29 s (4 steps) on 16 vCPUs (AMD EPYC).", "r²SCAN+rVV10 single point, 3 runs (12 atoms, spin-polarised): from 25 s (256 k-points, cell with vacuum) to 29 s (768 k-points) on 16 vCPUs (AMD EPYC), summing to 80 s.", "Together these used 85 vCPU-minutes.", "These runs were for 2 cuts of its faces together."]}}